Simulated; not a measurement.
{"formula": "Ba4IrSe", "space_group": "C2/m", "property": "electric field gradients and quadrupole couplings", "method": {"name": "r²SCAN+rVV10", "program": "dft", "known_error": "These runs use's own PAW data, which differ from the ground state's."}, "notes": ["The gradients are for atoms at rest. Vzz is the tensor's principal value of largest size. A coupling is the size of eQVzz/h, for the isotope's tabulated quadrupole moment Q (Stone, IAEA, INDC(NDS)-0833, 2021). A site's number counts its element's sites in the structure's order.", "Spin–orbit coupling is left out, which can move the gradients at and beside Ir. In our tests it moved some heavy elements' by next to nothing, and Bi's in Bi₂Se₃ by over half."], "caution": "Some of these results are doubtful; see the notes after them.", "values": {"sites": {"Ba1": {"Vzz_1e21_V_per_m2": -5.39, "asymmetry": 0.79, "isotope": "137Ba", "quadrupole_coupling_size_MHz": 30.8, "highest_NQR_line_MHz": 16.9}, "Ba2": {"Vzz_1e21_V_per_m2": -3.98, "asymmetry": 0.12, "isotope": "137Ba", "quadrupole_coupling_size_MHz": 22.7, "highest_NQR_line_MHz": 11.4}, "Ir": {"Vzz_1e21_V_per_m2": 12.2, "asymmetry": 0.31, "Vzz_axis": "towards a neighbouring Ba", "isotope": "191Ir", "quadrupole_coupling_size_MHz": 241, "highest_NQR_line_MHz": 122}, "Se": {"Vzz_1e21_V_per_m2": -2.32, "asymmetry": 0.58}}}, "structure": {"cell": {"a": 15.542, "b": 4.558, "c": 8.062, "beta": 101.07}, "sites": [["Ba", "4i", 0.1102, 0, 0.346], ["Ba", "4i", 0.3895, 0, 0.1174], ["Ir", "2a", 0, 0, 0], ["Se", "2d", 0, 0.5, 0.5]], "relaxed_in": "r²SCAN+rVV10", "starting_structure": "a calculated one from the Alexandria database"}, "ground_state": {"method": "r²SCAN+rVV10", "program": "dft", "energy_above_hull_meV_per_atom": 90, "magnetic_order": "none"}, "notes_on_the_results": {"notes": ["By Löwdin's projections in the DFT code, Ir's d orbitals hold 8.36 electrons, and dxy + dx²−y² − (dxz + dyz)/2 − dz² is +0.07, with z along the axis of Vzz. These counts move charge from anions to cations, so they compare only between sites with like neighbours, and to about 0.03 electron. A positive imbalance makes Vzz more positive, but uneven p orbitals, which aren't counted, often outweigh it.", "The gradient at Ir is less sure than the known error says.", "At Ba1, Ba2 and Se, a coarser mesh of k-points may change the gradient by up to a quarter, or by 0.04 × 10²¹ V/m² where it is small."]}, "run_times": {"this_property": ["r²SCAN+rVV10 single point with electric field gradients (6 atoms, 1,536 k-points): 4.6 min on 4 vCPUs (Intel Xeon).", "r²SCAN+rVV10 single point with electric field gradients on a coarser k-mesh as a check (6 atoms, 756 k-points): 2.2 min on 4 vCPUs (Intel Xeon).", "r²SCAN+rVV10 single point (6 atoms, 384 k-points, spin-polarised): 2.0 min on 16 vCPUs (AMD EPYC).", "Together these used 60 vCPU-minutes."]}}